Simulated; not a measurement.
{"formula": "BaYbSi4N7", "space_group": "P6_3mc", "property": "magnetic ground state among collinear orders", "method": {"name": "r²SCAN", "program": "dft", "known_error": "On compounds of Ce, Yb and the actinides in our tests, it told rightly whether a magnet has a net moment or is an antiferromagnet in 29 of 41, and gave moments to 30 of 43 that have no magnetic order."}, "notes": ["The moments are spins alone, and a site's is that within a sphere whose radius is about 0.4 of its atom's shortest bond.", "The values with spin–orbit coupling rest on a further run, with no atom moved and the spins started along c. All the others leave it out.", "r²SCAN binds trivalent Yb too weakly, by about 0.6 eV for each Yb atom beyond its usual error, and divalent YbCl₂ by 0.4, in our tests against measurement. It also puts Yb's filled 4f levels too high, which narrows the gap of a compound of divalent Yb or closes it.", "Beside the open 4f shell of trivalent Ce, Eu or Yb, the gap in r²SCAN usually opens at the 4f levels, and was 4 to 8 times too narrow in our tests on five oxides."], "caution": "Some of these results are doubtful; see the notes after them.", "structure": {"cell": {"a": 6.024, "c": 9.819}, "sites": [["Ba", "2b", "1/3", "2/3", 0], ["Yb", "2b", "1/3", "2/3", 0.3736], ["Si", "2a", 0, 0, 0.4508], ["Si", "6c", 0.1741, 0.8259, 0.6837], ["N", "2a", 0, 0, 0.2596], ["N", "6c", 0.1536, 0.8464, 0.5104], ["N", "6c", 0.4885, 0.5115, 0.7372]], "relaxed_in": "r²SCAN", "starting_structure": "a calculated one from the Materials Project"}, "values": {"magnetic_order": "ferromagnetic", "kind_of_order_is_decided_in_this_method": false, "net_moment_μB_per_formula_unit": 1.0, "magnetisation_T": 0.076, "site_moments_μB": {"Yb": 0.91}, "with_spin_orbit": {"sizes_of_spin_moments_μB": {"Yb": 0.84}, "net_spin_moment_μB_per_formula_unit": 0.91}, "without_it_on_the_same_k_points": {"sizes_of_spin_moments_μB": {"Yb": 0.91}, "net_spin_moment_μB_per_formula_unit": 1.0}, "list_of_orders_from_another_structure_or_filling": [{"order": "spins opposed in half of the Yb–Yb pairs at 6.02 Å", "energy_meV_per_magnetic_atom": -0.8}, {"order": "parallel spins", "energy_meV_per_magnetic_atom": 0}, {"order": "spins opposed in 5/12 of the Yb–Yb pairs at 6.02 Å", "energy_meV_per_magnetic_atom": 1.6}, {"order": "spins opposed in 1/4 of the Yb–Yb pairs at 6.02 Å", "energy_meV_per_magnetic_atom": 1.8}]}, "ground_state": {"method": "r²SCAN", "program": "dft", "energy_above_hull_meV_per_atom": 0}, "notes_on_the_results": {"notes": ["Opposed spins lay about as low or lower in the rougher runs, and that order may not have been relaxed in the structure by which parallel spins then gained, so the kind of order isn't decided.", "By their coarse meshes of k-points, the list's energies can be several meV off.", "The runs in the list of orders had another structure, spin state or filling of the orbitals than the ground state, so their energies don't measure the coupling of its spins.", "This is the lowest state found from 15 collinear starts. The list's distances and energies, per Yb, are from rougher runs with fewer k-points, on one structure close to the final one. With the two compared states relaxed and with the full k-points, the best other state (spins opposed in 7/12 of the pairs at 6.02 Å) lies 1.3 meV per Yb higher. The list leaves out further states, from +3.4 up.", "Parallel spins gain 215 meV per Yb on leaving the crystal's symmetry, under which the electrons share a degenerate level's orbitals equally. That comes from filling some of those orbitals rather than others, together with the distortion, and mostly from the filling if the atoms hardly move.", "Spin–orbit coupling, which the search of orders leaves out, splits an f shell's levels by itself, so the real crystal may gain nothing by distorting."]}}